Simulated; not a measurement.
{"formula": "CaCuAu", "space_group": "C2/m", "property": "electric field gradients and quadrupole couplings", "method": {"name": "r²SCAN", "program": "dft", "known_error": "These runs use's own PAW data, which differ from the ground state's."}, "notes": ["The gradients are for atoms at rest. Vzz is the tensor's principal value of largest size. A coupling is the size of eQVzz/h, for the isotope's tabulated quadrupole moment Q (Stone, IAEA, INDC(NDS)-0833, 2021).", "Spin–orbit coupling is left out, which can move the gradients at and beside Au. In our tests it moved some heavy elements' by next to nothing, and Bi's in Bi₂Se₃ by over half."], "caution": "Some of these results are doubtful; see the notes after them.", "values": {"sites": {"Ca": {"Vzz_1e21_V_per_m2": 0.21, "asymmetry": 0.66, "isotope": "43Ca", "quadrupole_coupling_size_MHz": 0.207, "highest_NQR_line_MHz": 0.042}, "Cu": {"Vzz_1e21_V_per_m2": 3.14, "asymmetry": 0.05, "isotope": "63Cu", "quadrupole_coupling_size_MHz": 16.7, "highest_NQR_line_MHz": 8.36}, "Au": {"Vzz_1e21_V_per_m2": 13.6, "asymmetry": 0.25, "Vzz_axis": "at 80° to its shortest bond (to Cu)", "isotope": "197Au", "quadrupole_coupling_size_MHz": 180, "highest_NQR_line_MHz": 91.0}}}, "structure": {"cell": {"a": 10.467, "b": 4.427, "c": 7.064, "beta": 132.42}, "sites": [["Ca", "4i", 0.0471, 0, 0.2939], ["Cu", "4i", 0.3513, 0, 0.2963], ["Au", "4i", 0.3226, 0, 0.877]], "relaxed_in": "r²SCAN", "starting_structure": "a calculated one from the Alexandria database"}, "ground_state": {"method": "r²SCAN", "program": "dft", "energy_above_hull_meV_per_atom": 73, "magnetic_order": "none"}, "notes_on_the_results": {"notes": ["By Löwdin's projections in the DFT code, Au's d orbitals hold 9.73 electrons, and dxy + dx²−y² − (dxz + dyz)/2 − dz² is 0.00, with z along the axis of Vzz. These counts move charge from anions to cations, so they compare only between sites with like neighbours, and to about 0.03 electron. A positive imbalance makes Vzz more positive, but uneven p orbitals, which aren't counted, often outweigh it.", "The gradient at Au is less sure than the known error says. Those of linear gold(I) were 11 to 38% too small, and those of square-planar gold(III) up to 1.9 mm/s off, most of all where the measured one is near zero.", "At Ca and Cu, a coarser mesh of k-points may change the gradient by up to a quarter, or by 0.04 × 10²¹ V/m² where it is small."]}, "run_times": {"this_property": ["r²SCAN single point with electric field gradients (6 atoms, 3,456 k-points): 23 s on 16 vCPUs (AMD EPYC).", "r²SCAN single point with electric field gradients on a coarser k-mesh as a check (6 atoms, 1,728 k-points): 67 s on 4 vCPUs (Intel Xeon).", "r²SCAN single point (6 atoms, 768 k-points): 38 s on 4 vCPUs (AMD EPYC).", "Together these used 13 vCPU-minutes."]}}